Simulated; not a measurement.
{"material": "Cu on GaAs(110)", "family": "semiconductors under one contact", "design": {"semiconductor": "GaAs", "face": "(110)", "contact": "Cu"}, "name": "Cu on GaAs(110)", "semiconductor": "GaAs", "semiconductor_face": "(110)", "contact": "Cu", "contact_structure": "fcc", "contact_space_group": "Fm-3m", "spin": "none, so any magnetic order is left out", "terminating_element": null, "segregated_element": null, "method": "Periodic cells of alternating semiconductor and contact, each with two interfaces and its own orientation of the contact, which takes the strain. The learned potential PET-MAD chose each cell's endings and arrangement. Our DFT code then relaxed all but the semiconductor's middle in r²SCAN (PAW, 480 eV). A barrier joins r²SCAN's Fermi level to the bulk's HSE06 band edges through the electrostatic potential in that middle, with spin–orbit coupling in the valence edge. It and the interface energy are means of the cell's two interfaces. The interface energy is against the bulk semiconductor and the strained contact, whose strain energy is the learned potential's, at the chemical potentials given, which are in the middle of any range that is left free, and against the pure element for any added atoms. That with no reservoir has each cell at the potentials that favour it least, of those that the two crystals allow. A relaxation has settled once its forces are under 0.12 eV/Å and the next step promises under 0.03 eV, or once they are under 0.35 eV/Å and two steps have gained under 0.03 eV.", "check_against_measurements": {"summary": "The calculated electron barriers were compared with 84 published values, for cleanly laid metals and a few silicides on 16 semiconductors, and their difference between two semiconductors under one contact was 0.42 eV off (root mean square), or 0.38 eV without two partly finished cases. Diamond, SiC, GaN and ZnO were then set aside, as their barriers had been 0.6 to 1.2 eV off in separate checks of changing the contact, and on the other eleven it was 0.30 eV off, against 0.58 eV for predicting none, with barriers that were 0.16 eV too low on average, and nearly 0.4 eV on ZnS, ZnTe and CdTe. The difference between two contacts on one III–V crystal was worse than predicting none, and so was that between two nitrides or other such compounds on Si or Ge. On Ge, counting a later comparison, six of the seven contacts that were calculated under 0.35 eV measure 0.49 to 0.60. The ordered alloys, InAs, GaSb, AlSb, AlP, BP, BAs, BeTe, CdSe, the polar faces of CdS, compound contacts on any of these but Si and Ge, hole barriers, interface energies and the effect of changing the face are unchecked.", "properties": {"electron barrier": {"bar": "missed, with an error in a change of 0.42 eV, against a bar of 0.40 and 1.50 for predicting no change, once two partly finished cases are counted", "least_change_taken_as_resolved": "0.45 eV"}}, "failed": {"a barrier's change between two contacts on one III–V crystal": "an error in a change of 0.22 eV, against a bar of 0.40 and 0.17 for predicting no change", "a barrier's change between two nitrides or other such compounds on Si or Ge": "an error in a change of 0.36 eV, against a bar of 0.40 and 0.26 for predicting no change"}}, "notes": ["arsenic's chemical potential is against its layers as r²SCAN relaxed them, which lie much further apart than in grey arsenic", "every interface is clean and at 0 K; the search lets the outer 3 to 4 Å of each crystal mix, which for a reactive metal can take up most or all of the contact, as that may be only 11 Å thick", "the search is short and can miss the lowest arrangement, and the barriers have no image lowering or band bending", "the k-mesh is shifted to leave out the zone's centre, so states at a band's very edge aren't sampled; a negative barrier means that the Fermi level lies in the band, and its size is rough", "VASP supplied the band edges' small steps from the k-mesh to the true extrema, and the spin–orbit shift"], "caution": "Some of these results are doubtful; see the notes after them.", "electron_barrier_eV": 0.59, "hole_barrier_eV": 0.63, "hse06_band_gap_eV": 1.23, "interface_energy_J_per_m2": 1.1, "interface_energy_with_no_reservoir_J_per_m2": 1.15, "values_are": "means over the cells", "cells_without_a_result": 0, "barrier_standard_error_eV": 0.07, "barrier_standard_error_is": "from the 0.14 eV by which such a contact's cells usually scatter", "chemical_potentials_against_the_elements_eV": {"Ga": -0.45, "As": -0.45, "Cu": 0.0}, "cells": [{"contact_face": "(111)", "contact_strains_percent": [4.1, -1.4], "area_angstrom2": 91.0, "formula": "As52Cu112Ga52", "electron_barrier_eV": 0.62, "hole_barrier_eV": 0.61, "interface_energy_J_per_m2": 1.06, "k_mesh": [4, 2, 1], "largest_force_eV_per_angstrom": 0.022, "relaxation_settled": true, "thickest_mixed_layer_angstrom": 0.0, "contact_atoms": 112, "contact_atoms_over_3.6_angstrom_from_the_semiconductors": 80, "structure_from_the_learned_potential": {"lattice_angstrom": [[4.01, 5.671, 0.0], [-12.029, 5.671, 0.0], [3.462, -3.807, 40.576]], "species": ["Cu", "Cu", "Cu", "Cu", "Cu", "Cu", "Cu", "Cu", "Cu", "Cu", "Cu", "Cu", "Cu", "Cu", "Cu", "Cu", "Cu", "Cu", "Cu", "Cu", "Cu", "Cu", "Cu", "Cu", "Cu", "Cu", "Cu", "Cu", "Cu", "Cu", "Cu", "Cu", "Ga", "Ga", "As", "Ga", "Ga", "As", "As", "As", "As", "As", "As", "As", "Ga", "Ga", "Ga", "Ga", "Ga", "Ga", "Ga", "Ga", "As", "As", "As", "As", "Ga", "As", "Ga", "As", "Ga", "As", "Ga", "As", "Ga", "As", "Ga", "As", "Ga", "As", "Ga", "As", "Ga", "As", "Ga", "As", "Ga", "As", "Ga", "As", "Ga", "As", "Ga", "As", "Ga", "As", "Ga", "As", "Ga", "As", "Ga", "As", "Ga", "As", "Ga", "As", "Ga", "As", "Ga", "As", "Ga", "As", "Ga", "As", "Ga", "As", "Ga", "As", "Ga", "As", "Ga", "As", "As", "As", "As", "As", "Ga", "Ga", "Ga", "Ga", "Ga", "Ga", "Ga", "Ga", "As", "As", "As", "As", "As", "As", "As", "As", "Ga", "Ga", "Ga", "Ga", "Cu", "Cu", "Cu", "Cu", "Cu", "Cu", "Cu", "Cu", "Cu", "Cu", "Cu", "Cu", "Cu", "Cu", "Cu", "Cu", "Cu", "Cu", "Cu", "Cu", "Cu", "Cu", "Cu", "Cu", "Cu", "Cu", "Cu", "Cu", "Cu", "Cu", "Cu", "Cu", "Cu", "Cu", "Cu", "Cu", "Cu", "Cu", "Cu", "Cu", "Cu", "Cu", "Cu", "Cu", "Cu", "Cu", "Cu", "Cu", "Cu", "Cu", "Cu", "Cu", "Cu", "Cu", "Cu", "Cu", "Cu", "Cu", "Cu", "Cu", "Cu", "Cu", "Cu", "Cu", "Cu", "Cu", "Cu", "Cu", "Cu", "Cu", "Cu", "Cu", "Cu", "Cu", "Cu", "Cu", "Cu", "Cu", "Cu", "Cu"], "cartesian_positions_angstrom": [[-8.469, 8.612, -16.236], [-1.742, 8.237, -16.233], [-5.975, 9.299, -16.257], [-6.802, 6.774, -16.253], [-3.221, 3.294, -16.198], [1.028, 2.253, -16.189], [-4.237, 7.476, -16.233], [-7.505, 4.31, -16.246], [0.027, 6.507, -16.167], [1.818, 4.775, -16.17], [-9.262, 6.119, -16.212], [-0.716, 4.022, -16.155], [-1.429, 1.521, -16.137], [-5.023, 5.057, -16.18], [-2.483, 5.753, -16.154], [-7.7, 11.112, -16.161], [-5.722, 7.728, -14.302], [2.116, 3.307, -14.248], [-4.746, 3.528, -14.227], [-7.346, 9.623, -14.222], [-2.87, 1.802, -14.154], [-3.259, 8.472, -14.201], [-8.954, 4.676, -14.222], [0.334, 5.106, -14.156], [-1.461, 6.814, -14.11], [-8.204, 7.162, -14.136], [-0.42, 2.545, -14.086], [-2.18, 4.32, -14.096], [-10.633, 6.54, -14.082], [-6.529, 5.339, -14.118], [-3.976, 6.003, -14.046], [2.946, 5.744, -13.99], [-1.895, 8.425, -12.12], [-6.074, 8.643, -12.114], [-3.9, 4.397, -12.092], [-1.977, 2.73, -12.029], [-10.08, 8.173, -12.007], [-7.914, 4.329, -12.077], [0.055, 4.176, -12.017], [-8.251, 9.966, -12.034], [-6.014, 7.178, -10.102], [-1.956, 7.112, -10.058], [-2.036, 1.399, -10.002], [-10.029, 6.967, -9.949], [-4.005, 5.776, -10.048], [-0.008, 5.638, -10.018], [-7.952, 5.679, -10.01], [-8.073, 11.318, -9.98], [-6.002, 8.506, -8.027], [-1.975, 8.513, -8.02], [-10.037, 8.493, -8.007], [-2.027, 2.846, -8.012], [-4.008, 4.297, -8.055], [-0.01, 4.235, -8.014], [-7.992, 4.244, -8.02], [-8.03, 9.891, -8.002], [-8.019, 5.671, -6.015], [-6.015, 7.088, -6.015], [-4.01, 5.671, -6.015], [-2.005, 7.088, -6.015], [0.0, 0.0, -6.015], [-10.024, 7.088, -6.015], [0.0, 5.671, -6.015], [-2.005, 1.418, -6.015], [-6.015, 8.506, -4.01], [-8.019, 4.253, -4.01], [-6.015, 2.835, -4.01], [-4.01, 4.253, -4.01], [2.005, 2.835, -4.01], [-8.019, 9.924, -4.01], [-2.005, 2.835, -4.01], [0.0, 4.253, -4.01], [-8.019, 5.671, -2.005], [-6.015, 7.088, -2.005], [-4.01, 5.671, -2.005], [-2.005, 7.088, -2.005], [-12.029, 5.671, -2.005], [-10.024, 7.088, -2.005], [0.0, 5.671, -2.005], [-2.005, 1.418, -2.005], [-6.015, 8.506, 0.0], [-8.019, 4.253, 0.0], [-6.015, 2.835, 0.0], [-4.01, 4.253, 0.0], [2.005, 2.835, 0.0], [-8.019, 9.924, 0.0], [-2.005, 2.835, 0.0], [0.0, 4.253, 0.0], [-8.019, 5.671, 2.005], [-6.015, 7.088, 2.005], [-4.01, 5.671, 2.005], [-2.005, 7.088, 2.005], [0.0, 0.0, 2.005], [-10.024, 7.088, 2.005], [0.0, 5.671, 2.005], [-2.005, 1.418, 2.005], [-6.015, 8.506, 4.01], [-8.019, 4.253, 4.01], [-6.015, 2.835, 4.01], [-4.01, 4.253, 4.01], [-10.024, 8.506, 4.01], [-8.019, 9.924, 4.01], [-2.005, 2.835, 4.01], [0.0, 4.253, 4.01], [-8.019, 5.671, 6.015], [-6.015, 7.088, 6.015], [-4.01, 5.671, 6.015], [-2.005, 7.088, 6.015], [0.0, 0.0, 6.015], [-10.024, 7.088, 6.015], [0.0, 5.671, 6.015], [-2.005, 1.418, 6.015], [-8.04, 9.894, 8.014], [-0.005, 4.23, 8.009], [-8.008, 4.247, 8.022], [-4.006, 4.296, 8.046], [-1.982, 8.528, 8.007], [-2.022, 2.846, 8.012], [-6.016, 8.51, 8.02], [-10.037, 8.478, 8.024], [-0.011, 5.651, 9.992], [-8.078, 11.298, 10.012], [-7.973, 5.66, 10.029], [-4.006, 5.788, 10.019], [-10.045, 6.969, 9.995], [-2.03, 1.398, 10.006], [-1.953, 7.123, 10.032], [-6.034, 7.156, 10.079], [0.02, 4.228, 12.008], [-7.925, 4.263, 12.071], [-8.242, 9.939, 12.08], [-3.87, 4.422, 12.056], [-1.967, 2.728, 12.03], [-10.143, 8.199, 12.052], [-6.086, 8.581, 12.096], [-1.834, 8.44, 12.083], [3.083, 5.745, 14.027], [-3.832, 6.001, 14.014], [-2.033, 4.321, 14.063], [-6.335, 5.361, 14.099], [-0.265, 2.547, 14.08], [-10.457, 6.574, 14.11], [-1.328, 6.802, 14.077], [-7.992, 7.199, 14.162], [0.479, 5.098, 14.152], [-3.111, 8.502, 14.175], [-8.771, 4.744, 14.239], [-7.176, 9.674, 14.238], [-4.599, 3.511, 14.194], [-2.722, 1.801, 14.171], [-9.726, 8.998, 14.275], [-5.545, 7.775, 14.284], [0.049, 1.097, 16.144], [-2.787, 7.049, 16.131], [-0.994, 5.32, 16.147], [-3.477, 4.573, 16.152], [1.565, 6.01, 16.157], [-5.225, 6.325, 16.194], [-1.702, 2.857, 16.167], [0.786, 3.571, 16.203], [-6.191, 10.704, 16.233], [-6.005, 3.887, 16.199], [-7.698, 5.713, 16.243], [-9.448, 7.482, 16.234], [-0.226, 7.753, 16.17], [-8.691, 9.986, 16.251], [-6.969, 8.194, 16.265], [-4.483, 8.886, 16.246], [1.096, 2.1, 18.238], [-7.657, 10.991, 18.263], [-8.414, 8.498, 18.289], [-0.673, 3.86, 18.224], [-1.417, 1.38, 18.204], [1.849, 4.576, 18.254], [-3.184, 3.128, 18.202], [0.08, 6.318, 18.202], [-4.929, 4.902, 18.234], [-1.693, 8.082, 18.2], [-2.442, 5.618, 18.195], [-6.652, 6.718, 18.274], [-7.421, 4.232, 18.27], [-4.182, 7.401, 18.237], [-9.158, 6.024, 18.287], [-5.911, 9.214, 18.292], [-0.374, 2.395, 20.272], [2.898, 5.601, 20.286], [-9.884, 8.785, 20.298], [-2.141, 4.153, 20.246], [-2.886, 1.675, 20.249], [0.38, 4.869, 20.269], [-4.644, 3.441, 20.253], [-1.386, 6.627, 20.244], [-6.368, 5.248, 20.309], [-3.122, 8.426, 20.279], [-3.884, 5.936, 20.269], [-8.11, 7.035, 20.331], [-8.864, 4.554, 20.329], [-5.612, 7.739, 20.315], [-10.627, 6.32, 20.322], [-7.365, 9.519, 20.319], [-1.846, 2.689, 22.305], [1.428, 5.894, 22.306], [0.684, 3.401, 22.322], [-3.586, 4.464, 22.294], [-0.35, 7.642, 22.285], [-1.082, 5.158, 22.291], [-6.084, 3.776, 22.332], [-2.83, 6.959, 22.301], [-7.814, 5.58, 22.371], [-4.56, 8.751, 22.359], [-5.315, 6.278, 22.347], [-9.581, 7.334, 22.367], [-6.311, 10.524, 22.373], [-7.063, 8.066, 22.368], [-0.074, 0.948, 22.35], [-8.834, 9.81, 22.338]]}, "structure_relaxed_in_r2scan": {"lattice_angstrom": [[4.01, 5.671, 0.0], [-12.029, 5.671, 0.0], [3.436, -3.843, 40.547]], "species": ["Cu", "Cu", "Cu", "Cu", "Cu", "Cu", "Cu", "Cu", "Cu", "Cu", "Cu", "Cu", "Cu", "Cu", "Cu", "Cu", "Cu", "Cu", "Cu", "Cu", "Cu", "Cu", "Cu", "Cu", "Cu", "Cu", "Cu", "Cu", "Cu", "Cu", "Cu", "Cu", "Ga", "Ga", "As", "Ga", "Ga", "As", "As", "As", "As", "As", "As", "As", "Ga", "Ga", "Ga", "Ga", "Ga", "Ga", "Ga", "Ga", "As", "As", "As", "As", "Ga", "As", "Ga", "As", "Ga", "As", "Ga", "As", "Ga", "As", "Ga", "As", "Ga", "As", "Ga", "As", "Ga", "As", "Ga", "As", "Ga", "As", "Ga", "As", "Ga", "As", "Ga", "As", "Ga", "As", "Ga", "As", "Ga", "As", "Ga", "As", "Ga", "As", "Ga", "As", "Ga", "As", "Ga", "As", "Ga", "As", "Ga", "As", "Ga", "As", "Ga", "As", "Ga", "As", "Ga", "As", "As", "As", "As", "As", "Ga", "Ga", "Ga", "Ga", "Ga", "Ga", "Ga", "Ga", "As", "As", "As", "As", "As", "As", "As", "As", "Ga", "Ga", "Ga", "Ga", "Cu", "Cu", "Cu", "Cu", "Cu", "Cu", "Cu", "Cu", "Cu", "Cu", "Cu", "Cu", "Cu", "Cu", "Cu", "Cu", "Cu", "Cu", "Cu", "Cu", "Cu", "Cu", "Cu", "Cu", "Cu", "Cu", "Cu", "Cu", "Cu", "Cu", "Cu", "Cu", "Cu", "Cu", "Cu", "Cu", "Cu", "Cu", "Cu", "Cu", "Cu", "Cu", "Cu", "Cu", "Cu", "Cu", "Cu", "Cu", "Cu", "Cu", "Cu", "Cu", "Cu", "Cu", "Cu", "Cu", "Cu", "Cu", "Cu", "Cu", "Cu", "Cu", "Cu", "Cu", "Cu", "Cu", "Cu", "Cu", "Cu", "Cu", "Cu", "Cu", "Cu", "Cu", "Cu", "Cu", "Cu", "Cu", "Cu", "Cu"], "cartesian_positions_angstrom": [[-8.463, 8.619, -16.23], [-1.746, 8.237, -16.217], [-5.971, 9.316, -16.239], [-6.799, 6.781, -16.25], [-3.218, 3.303, -16.17], [1.03, 2.266, -16.181], [-4.245, 7.482, -16.233], [-7.5, 4.32, -16.212], [0.027, 6.511, -16.154], [1.825, 4.787, -16.15], [-9.254, 6.134, -16.192], [-0.705, 4.038, -16.132], [-1.423, 1.541, -16.12], [-5.028, 5.061, -16.16], [-2.481, 5.756, -16.15], [-7.695, 11.125, -16.144], [-5.728, 7.72, -14.293], [2.118, 3.3, -14.258], [-4.756, 3.516, -14.215], [-7.35, 9.633, -14.213], [-2.881, 1.791, -14.142], [-3.28, 8.449, -14.203], [-8.951, 4.686, -14.204], [0.335, 5.104, -14.126], [-1.478, 6.796, -14.096], [-8.199, 7.171, -14.123], [-0.407, 2.533, -14.078], [-2.168, 4.321, -14.095], [-10.628, 6.532, -14.063], [-6.53, 5.346, -14.101], [-3.985, 5.989, -14.036], [2.941, 5.748, -13.977], [-1.903, 8.398, -12.126], [-6.08, 8.628, -12.117], [-3.893, 4.385, -12.097], [-1.98, 2.7, -12.034], [-10.1, 8.168, -12.03], [-7.914, 4.304, -12.063], [0.033, 4.173, -11.991], [-8.263, 9.958, -12.025], [-6.017, 7.172, -10.09], [-1.96, 7.115, -10.034], [-2.036, 1.396, -9.979], [-10.035, 6.966, -9.949], [-4.006, 5.77, -10.051], [-0.013, 5.643, -10.008], [-7.957, 5.677, -10.017], [-8.074, 11.312, -9.978], [-6.005, 8.51, -8.031], [-1.98, 8.522, -8.018], [-10.04, 8.488, -8.017], [-2.032, 2.852, -8.012], [-4.011, 4.303, -8.051], [-0.008, 4.236, -8.009], [-7.996, 4.252, -8.019], [-8.034, 9.892, -7.998], [-8.019, 5.671, -6.015], [-6.015, 7.088, -6.015], [-4.01, 5.671, -6.015], [-2.005, 7.088, -6.015], [0.0, 0.0, -6.015], [-10.024, 7.088, -6.015], [0.0, 5.671, -6.015], [-2.005, 1.418, -6.015], [-6.015, 8.506, -4.01], [-8.019, 4.253, -4.01], [-6.015, 2.835, -4.01], [-4.01, 4.253, -4.01], [2.005, 2.835, -4.01], [-8.019, 9.924, -4.01], [-2.005, 2.835, -4.01], [0.0, 4.253, -4.01], [-8.019, 5.671, -2.005], [-6.015, 7.088, -2.005], [-4.01, 5.671, -2.005], [-2.005, 7.088, -2.005], [-12.029, 5.671, -2.005], [-10.024, 7.088, -2.005], [0.0, 5.671, -2.005], [-2.005, 1.418, -2.005], [-6.015, 8.506, 0.0], [-8.019, 4.253, 0.0], [-6.015, 2.835, 0.0], [-4.01, 4.253, 0.0], [2.005, 2.835, 0.0], [-8.019, 9.924, 0.0], [-2.005, 2.835, 0.0], [0.0, 4.253, 0.0], [-8.019, 5.671, 2.005], [-6.015, 7.088, 2.005], [-4.01, 5.671, 2.005], [-2.005, 7.088, 2.005], [0.0, 0.0, 2.005], [-10.024, 7.088, 2.005], [0.0, 5.671, 2.005], [-2.005, 1.418, 2.005], [-6.015, 8.506, 4.01], [-8.019, 4.253, 4.01], [-6.015, 2.835, 4.01], [-4.01, 4.253, 4.01], [-10.024, 8.506, 4.01], [-8.019, 9.924, 4.01], [-2.005, 2.835, 4.01], [0.0, 4.253, 4.01], [-8.019, 5.671, 6.015], [-6.015, 7.088, 6.015], [-4.01, 5.671, 6.015], [-2.005, 7.088, 6.015], [0.0, 0.0, 6.015], [-10.024, 7.088, 6.015], [0.0, 5.671, 6.015], [-2.005, 1.418, 6.015], [-8.038, 9.901, 8.012], [0.002, 4.238, 8.009], [-8.005, 4.259, 8.023], [-4.003, 4.306, 8.044], [-1.981, 8.537, 8.007], [-2.021, 2.854, 8.014], [-6.013, 8.516, 8.025], [-10.035, 8.478, 8.03], [-0.006, 5.668, 9.99], [-8.073, 11.307, 10.013], [-7.97, 5.672, 10.032], [-4.005, 5.796, 10.021], [-10.041, 6.982, 9.991], [-2.023, 1.412, 9.994], [-1.953, 7.134, 10.017], [-6.03, 7.167, 10.075], [0.017, 4.243, 12.003], [-7.916, 4.265, 12.059], [-8.251, 9.955, 12.076], [-3.868, 4.442, 12.067], [-1.969, 2.743, 12.037], [-10.146, 8.202, 12.078], [-6.09, 8.596, 12.11], [-1.836, 8.438, 12.095], [3.113, 5.748, 14.031], [-3.822, 6.001, 14.023], [-2.014, 4.326, 14.088], [-6.314, 5.357, 14.096], [-0.238, 2.555, 14.072], [-10.442, 6.571, 14.103], [-1.324, 6.797, 14.066], [-7.97, 7.203, 14.164], [0.497, 5.109, 14.145], [-3.106, 8.489, 14.186], [-8.744, 4.757, 14.23], [-7.157, 9.684, 14.235], [-4.58, 3.508, 14.191], [-2.702, 1.798, 14.168], [-9.711, 8.99, 14.294], [-5.531, 7.774, 14.281], [0.065, 1.104, 16.155], [-2.778, 7.046, 16.142], [-0.985, 5.322, 16.14], [-3.471, 4.562, 16.141], [1.575, 6.012, 16.161], [-5.217, 6.329, 16.193], [-1.692, 2.851, 16.164], [0.797, 3.571, 16.196], [-6.174, 10.71, 16.228], [-5.996, 3.889, 16.195], [-7.69, 5.711, 16.237], [-9.433, 7.478, 16.239], [-0.218, 7.748, 16.168], [-8.68, 9.992, 16.24], [-6.963, 8.192, 16.257], [-4.473, 8.89, 16.246], [1.104, 2.102, 18.244], [-7.657, 10.991, 18.259], [-8.406, 8.502, 18.279], [-0.668, 3.855, 18.207], [-1.418, 1.374, 18.209], [1.85, 4.575, 18.251], [-3.181, 3.118, 18.204], [0.073, 6.308, 18.2], [-4.92, 4.9, 18.232], [-1.691, 8.08, 18.203], [-2.442, 5.609, 18.189], [-6.648, 6.716, 18.263], [-7.417, 4.228, 18.264], [-4.187, 7.396, 18.233], [-9.156, 6.016, 18.292], [-5.91, 9.21, 18.282], [-0.375, 2.388, 20.26], [2.893, 5.593, 20.279], [-9.878, 8.782, 20.295], [-2.143, 4.145, 20.235], [-2.898, 1.658, 20.245], [0.369, 4.852, 20.261], [-4.647, 3.431, 20.255], [-1.39, 6.618, 20.238], [-6.369, 5.239, 20.294], [-3.134, 8.416, 20.267], [-3.883, 5.931, 20.263], [-8.104, 7.035, 20.316], [-8.87, 4.542, 20.323], [-5.615, 7.732, 20.311], [-10.628, 6.313, 20.318], [-7.369, 9.516, 20.315], [-1.861, 2.668, 22.282], [1.413, 5.874, 22.295], [0.675, 3.382, 22.31], [-3.59, 4.454, 22.282], [-0.367, 7.62, 22.281], [-1.092, 5.143, 22.289], [-6.097, 3.758, 22.314], [-2.843, 6.948, 22.291], [-7.822, 5.571, 22.349], [-4.573, 8.734, 22.353], [-5.323, 6.263, 22.33], [-9.587, 7.323, 22.346], [-6.32, 10.518, 22.37], [-7.072, 8.055, 22.365], [-0.09, 0.932, 22.336], [-8.838, 9.8, 22.335]]}}, {"contact_face": "(100)", "contact_strains_percent": [6.3, 0.3], "area_angstrom2": 68.2, "formula": "As39Cu78Ga36", "electron_barrier_eV": 0.55, "hole_barrier_eV": 0.67, "interface_energy_J_per_m2": 1.15, "k_mesh": [6, 2, 1], "largest_force_eV_per_angstrom": 0.03, "relaxation_settled": true, "thickest_mixed_layer_angstrom": 0.2, "contact_atoms": 78, "contact_atoms_over_3.6_angstrom_from_the_semiconductors": 46, "structure_from_the_learned_potential": {"lattice_angstrom": [[0.0, 5.671, 0.0], [-12.029, 0.0, 0.0], [6.259, -3.146, 38.319]], "species": ["Cu", "Cu", "Cu", "Cu", "Cu", "Cu", "Cu", "Cu", "Cu", "Cu", "Cu", "Cu", "Cu", "Cu", "Cu", "Cu", "Cu", "Cu", "Cu", "Cu", "Cu", "Ga", "As", "Ga", "Ga", "As", "As", "As", "As", "As", "Ga", "Ga", "Ga", "Ga", "Ga", "Ga", "As", "As", "As", "Ga", "As", "Ga", "As", "Ga", "As", "Ga", "As", "Ga", "As", "Ga", "As", "Ga", "As", "Ga", "As", "Ga", "As", "Ga", "As", "Ga", "As", "Ga", "As", "Ga", "As", "Ga", "As", "Ga", "As", "Ga", "As", "Ga", "As", "Ga", "As", "Ga", "As", "Ga", "As", "Ga", "As", "As", "As", "As", "Ga", "Ga", "Ga", "Ga", "Ga", "Ga", "As", "As", "As", "As", "Cu", "As", "Cu", "Cu", "Cu", "As", "Cu", "Cu", "Cu", "Cu", "Cu", "Cu", "Cu", "Cu", "Cu", "Cu", "Cu", "Cu", "Cu", "Cu", "Cu", "Cu", "Cu", "Cu", "Cu", "Cu", "Cu", "Cu", "Cu", "Cu", "Cu", "Cu", "Cu", "Cu", "Cu", "Cu", "Cu", "Cu", "Cu", "Cu", "Cu", "Cu", "Cu", "Cu", "Cu", "Cu", "Cu", "Cu", "Cu", "Cu", "Cu", "Cu", "Cu", "Cu", "Cu", "Cu", "Cu", "Cu", "Cu"], "cartesian_positions_angstrom": [[-12.183, 1.788, -15.863], [-1.356, 4.084, -15.843], [-2.558, 0.66, -15.869], [-10.957, 5.244, -15.839], [-9.754, 2.996, -15.841], [-3.777, 2.946, -15.811], [-8.553, 0.736, -15.798], [-4.994, 5.275, -15.817], [-7.334, 4.141, -15.756], [-6.196, 1.863, -15.679], [-1.949, 2.281, -14.202], [-3.107, 4.686, -14.179], [-5.462, 3.686, -14.025], [-9.215, 4.733, -14.11], [-11.582, 3.476, -14.184], [-0.661, 5.773, -14.036], [-10.38, 1.295, -14.144], [-8.091, 2.402, -13.991], [-4.408, 1.256, -14.035], [-6.85, 5.868, -13.906], [-2.54, 0.612, -12.426], [-10.033, 2.86, -12.25], [-4.075, 4.253, -12.009], [-6.18, 2.171, -12.298], [-2.009, 2.958, -11.864], [-0.079, 4.448, -12.03], [-7.814, 4.295, -12.182], [-9.967, 1.485, -10.137], [-2.001, 1.371, -9.966], [-6.046, 1.4, -10.001], [-11.947, 5.744, -9.965], [-4.071, 5.669, -9.984], [-8.022, 5.626, -10.051], [-10.008, 2.806, -8.04], [-1.999, 2.867, -7.991], [-6.038, 2.854, -8.01], [-11.996, 4.248, -8.025], [-4.019, 4.238, -8.008], [-8.04, 4.253, -8.026], [0.0, 0.0, -6.015], [-2.005, 1.418, -6.015], [-8.019, 0.0, -6.015], [-10.024, 1.418, -6.015], [-4.01, 0.0, -6.015], [-6.015, 1.418, -6.015], [-10.024, 2.835, -4.01], [0.0, 4.253, -4.01], [-6.015, 2.835, -4.01], [-8.019, 4.253, -4.01], [-2.005, 2.835, -4.01], [-4.01, 4.253, -4.01], [-8.019, 0.0, -2.005], [-10.024, 1.418, -2.005], [-4.01, 0.0, -2.005], [-6.015, 1.418, -2.005], [0.0, 0.0, -2.005], [-2.005, 1.418, -2.005], [-6.015, 2.835, 0.0], [-8.019, 4.253, 0.0], [-2.005, 2.835, 0.0], [-4.01, 4.253, 0.0], [-10.024, 2.835, 0.0], [-12.029, 4.253, 0.0], [-4.01, 0.0, 2.005], [-6.015, 1.418, 2.005], [0.0, 0.0, 2.005], [-2.005, 1.418, 2.005], [-8.019, 0.0, 2.005], [-10.024, 1.418, 2.005], [-2.005, 2.835, 4.01], [-4.01, 4.253, 4.01], [-10.024, 2.835, 4.01], [-12.029, 4.253, 4.01], [-6.015, 2.835, 4.01], [-8.019, 4.253, 4.01], [0.0, 0.0, 6.015], [-2.005, 1.418, 6.015], [-8.019, 0.0, 6.015], [-10.024, 1.418, 6.015], [-4.01, 0.0, 6.015], [-6.015, 1.418, 6.015], [-12.029, 4.232, 7.996], [-4.001, 4.225, 8.008], [-8.02, 4.254, 8.05], [-1.977, 2.857, 7.976], [-6.039, 2.841, 8.032], [-10.006, 2.821, 8.036], [-3.977, 5.808, 9.842], [-0.081, 5.711, 9.905], [-8.041, 5.634, 10.06], [-10.106, 1.383, 10.054], [-2.05, 1.617, 10.073], [-5.979, 1.481, 10.097], [-8.225, 3.496, 12.124], [-2.283, 3.108, 12.082], [-11.948, 4.386, 12.13], [-9.52, 5.61, 12.162], [-4.788, 2.088, 12.182], [-10.646, 2.245, 12.19], [-3.687, 5.184, 12.241], [-7.136, 1.032, 12.237], [-1.043, 0.974, 12.225], [-5.966, 4.34, 12.328], [-1.73, 4.873, 13.875], [-2.947, 1.445, 13.88], [-11.313, 0.423, 13.897], [-10.072, 3.874, 13.946], [-0.49, 2.672, 13.92], [-7.734, 5.006, 14.001], [-8.921, 1.59, 13.968], [-5.334, 0.412, 13.992], [-4.144, 3.651, 14.005], [-6.544, 2.652, 14.033], [-2.303, 3.185, 15.641], [-1.122, 0.948, 15.603], [-11.936, 4.379, 15.659], [-4.718, 2.062, 15.725], [-3.501, 5.458, 15.691], [-8.336, 3.26, 15.724], [-7.125, 0.962, 15.722], [-5.918, 4.365, 15.723], [-10.74, 2.115, 15.63], [-9.545, 5.537, 15.694], [-2.893, 1.519, 17.384], [-1.697, 4.928, 17.355], [-0.51, 2.654, 17.352], [-5.307, 0.38, 17.417], [-4.096, 3.783, 17.401], [-8.946, 1.54, 17.397], [-7.738, 4.934, 17.412], [-6.525, 2.661, 17.418], [-11.352, 0.414, 17.36], [-10.158, 3.795, 17.373], [-3.483, 5.503, 19.098], [-2.283, 3.24, 19.084], [-1.097, 0.97, 19.088], [-5.917, 4.356, 19.102], [-4.696, 2.087, 19.098], [-9.563, 5.492, 19.079], [-8.354, 3.22, 19.103], [-7.136, 0.95, 19.096], [-11.943, 4.369, 19.073], [-10.756, 2.091, 19.096], [-4.089, 3.799, 20.775], [-2.871, 1.55, 20.804], [-1.682, 4.952, 20.821], [-6.518, 2.637, 20.769], [-5.31, 0.382, 20.79], [-10.161, 3.802, 20.8], [-8.965, 1.498, 20.79], [-7.746, 4.918, 20.779], [-0.506, 2.691, 20.818], [-11.355, 0.38, 20.825]]}, "structure_relaxed_in_r2scan": {"lattice_angstrom": [[0.0, 5.671, 0.0], [-12.029, 0.0, 0.0], [6.274, -3.154, 38.33]], "species": ["Cu", "Cu", "Cu", "Cu", "Cu", "Cu", "Cu", "Cu", "Cu", "Cu", "Cu", "Cu", "Cu", "Cu", "Cu", "Cu", "Cu", "Cu", "Cu", "Cu", "Cu", "Ga", "As", "Ga", "Ga", "As", "As", "As", "As", "As", "Ga", "Ga", "Ga", "Ga", "Ga", "Ga", "As", "As", "As", "Ga", "As", "Ga", "As", "Ga", "As", "Ga", "As", "Ga", "As", "Ga", "As", "Ga", "As", "Ga", "As", "Ga", "As", "Ga", "As", "Ga", "As", "Ga", "As", "Ga", "As", "Ga", "As", "Ga", "As", "Ga", "As", "Ga", "As", "Ga", "As", "Ga", "As", "Ga", "As", "Ga", "As", "As", "As", "As", "Ga", "Ga", "Ga", "Ga", "Ga", "Ga", "As", "As", "As", "As", "Cu", "As", "Cu", "Cu", "Cu", "As", "Cu", "Cu", "Cu", "Cu", "Cu", "Cu", "Cu", "Cu", "Cu", "Cu", "Cu", "Cu", "Cu", "Cu", "Cu", "Cu", "Cu", "Cu", "Cu", "Cu", "Cu", "Cu", "Cu", "Cu", "Cu", "Cu", "Cu", "Cu", "Cu", "Cu", "Cu", "Cu", "Cu", "Cu", "Cu", "Cu", "Cu", "Cu", "Cu", "Cu", "Cu", "Cu", "Cu", "Cu", "Cu", "Cu", "Cu", "Cu", "Cu", "Cu", "Cu", "Cu", "Cu"], "cartesian_positions_angstrom": [[-12.193, 1.787, -15.868], [-1.357, 4.092, -15.847], [-2.572, 0.673, -15.872], [-10.961, 5.249, -15.83], [-9.751, 3.008, -15.837], [-3.79, 2.952, -15.832], [-8.558, 0.73, -15.793], [-5.008, 5.276, -15.824], [-7.345, 4.148, -15.752], [-6.211, 1.865, -15.699], [-1.96, 2.295, -14.211], [-3.135, 4.684, -14.206], [-5.465, 3.672, -14.057], [-9.207, 4.741, -14.096], [-11.596, 3.466, -14.196], [-0.666, 5.787, -14.035], [-10.372, 1.298, -14.147], [-8.091, 2.407, -14.003], [-4.418, 1.276, -14.045], [-6.851, 5.88, -13.911], [-2.59, 0.621, -12.477], [-10.008, 2.861, -12.256], [-4.042, 4.231, -12.013], [-6.156, 2.21, -12.278], [-1.979, 2.912, -11.868], [-0.065, 4.425, -12.028], [-7.786, 4.32, -12.169], [-9.964, 1.499, -10.127], [-1.992, 1.368, -9.939], [-6.04, 1.4, -9.983], [-11.94, 5.736, -9.972], [-4.055, 5.664, -9.998], [-8.024, 5.631, -10.045], [-10.007, 2.815, -8.038], [-2.002, 2.869, -7.99], [-6.031, 2.858, -8.009], [-11.997, 4.25, -8.018], [-4.016, 4.245, -8.004], [-8.036, 4.256, -8.014], [0.0, 0.0, -6.015], [-2.005, 1.418, -6.015], [-8.019, 0.0, -6.015], [-10.024, 1.418, -6.015], [-4.01, 0.0, -6.015], [-6.015, 1.418, -6.015], [-10.024, 2.835, -4.01], [0.0, 4.253, -4.01], [-6.015, 2.835, -4.01], [-8.019, 4.253, -4.01], [-2.005, 2.835, -4.01], [-4.01, 4.253, -4.01], [-8.019, 0.0, -2.005], [-10.024, 1.418, -2.005], [-4.01, 0.0, -2.005], [-6.015, 1.418, -2.005], [0.0, 0.0, -2.005], [-2.005, 1.418, -2.005], [-6.015, 2.835, 0.0], [-8.019, 4.253, 0.0], [-2.005, 2.835, 0.0], [-4.01, 4.253, 0.0], [-10.024, 2.835, 0.0], [-12.029, 4.253, 0.0], [-4.01, 0.0, 2.005], [-6.015, 1.418, 2.005], [0.0, 0.0, 2.005], [-2.005, 1.418, 2.005], [-8.019, 0.0, 2.005], [-10.024, 1.418, 2.005], [-2.005, 2.835, 4.01], [-4.01, 4.253, 4.01], [-10.024, 2.835, 4.01], [-12.029, 4.253, 4.01], [-6.015, 2.835, 4.01], [-8.019, 4.253, 4.01], [0.0, 0.0, 6.015], [-2.005, 1.418, 6.015], [-8.019, 0.0, 6.015], [-10.024, 1.418, 6.015], [-4.01, 0.0, 6.015], [-6.015, 1.418, 6.015], [-12.035, 4.239, 7.989], [-4.012, 4.22, 7.992], [-8.025, 4.259, 8.047], [-1.982, 2.866, 7.973], [-6.051, 2.832, 8.042], [-10.013, 2.824, 8.049], [-3.984, 5.789, 9.846], [-0.104, 5.708, 9.926], [-8.042, 5.594, 10.102], [-10.109, 1.361, 10.05], [-2.072, 1.629, 10.069], [-5.98, 1.474, 10.099], [-8.214, 3.531, 12.108], [-2.288, 3.1, 12.058], [-11.939, 4.354, 12.123], [-9.524, 5.611, 12.183], [-4.791, 2.131, 12.158], [-10.629, 2.242, 12.177], [-3.678, 5.138, 12.224], [-7.128, 1.001, 12.246], [-1.066, 0.948, 12.217], [-5.962, 4.352, 12.329], [-1.731, 4.875, 13.856], [-2.954, 1.449, 13.859], [-11.318, 0.422, 13.892], [-10.074, 3.859, 13.935], [-0.506, 2.656, 13.902], [-7.72, 5.011, 14.01], [-8.916, 1.58, 13.953], [-5.319, 0.436, 13.976], [-4.148, 3.648, 14.006], [-6.542, 2.64, 14.019], [-2.3, 3.188, 15.621], [-1.129, 0.945, 15.582], [-11.941, 4.371, 15.637], [-4.709, 2.061, 15.711], [-3.493, 5.458, 15.669], [-8.336, 3.259, 15.706], [-7.128, 0.967, 15.712], [-5.91, 4.363, 15.701], [-10.743, 2.11, 15.606], [-9.546, 5.527, 15.673], [-2.891, 1.519, 17.372], [-1.693, 4.919, 17.332], [-0.507, 2.648, 17.338], [-5.295, 0.379, 17.392], [-4.091, 3.79, 17.381], [-8.946, 1.535, 17.378], [-7.735, 4.926, 17.388], [-6.526, 2.666, 17.4], [-11.352, 0.411, 17.339], [-10.164, 3.79, 17.35], [-3.476, 5.498, 19.094], [-2.278, 3.235, 19.078], [-1.101, 0.963, 19.078], [-5.909, 4.357, 19.093], [-4.69, 2.091, 19.088], [-9.563, 5.489, 19.075], [-8.355, 3.222, 19.097], [-7.132, 0.948, 19.082], [-11.94, 4.368, 19.075], [-10.754, 2.085, 19.085], [-4.083, 3.799, 20.782], [-2.87, 1.543, 20.81], [-1.682, 4.946, 20.831], [-6.511, 2.635, 20.77], [-5.302, 0.382, 20.792], [-10.161, 3.794, 20.806], [-8.954, 1.502, 20.791], [-7.734, 4.916, 20.775], [-0.506, 2.69, 20.817], [-11.357, 0.38, 20.822]]}}, {"contact_face": "(111)", "contact_strains_percent": [5.7, 3.6], "area_angstrom2": 91.0, "formula": "As52Cu104Ga53", "electron_barrier_eV": 0.56, "hole_barrier_eV": 0.67, "interface_energy_J_per_m2": 0.97, "k_mesh": [4, 2, 1], "largest_force_eV_per_angstrom": 0.026, "relaxation_settled": true, "thickest_mixed_layer_angstrom": 0.1, "contact_atoms": 104, "contact_atoms_over_3.6_angstrom_from_the_semiconductors": 71, "structure_from_the_learned_potential": {"lattice_angstrom": [[4.01, 5.671, 0.0], [-12.029, 5.671, 0.0], [0.863, -2.402, 40.219]], "species": ["Cu", "Cu", "Cu", "Cu", "Cu", "Cu", "Cu", "Cu", "Cu", "Cu", "Cu", "Cu", "Cu", "Cu", "Cu", "Cu", "Cu", "Cu", "Cu", "Cu", "Cu", "Cu", "Cu", "Cu", "Cu", "Cu", "Cu", "Cu", "Cu", "Cu", "Ga", "Ga", "Ga", "As", "Ga", "As", "As", "As", "As", "As", "As", "As", "Ga", "Ga", "Ga", "Ga", "Ga", "Ga", "Ga", "Ga", "As", "As", "As", "As", "Ga", "As", "Ga", "As", "Ga", "As", "Ga", "As", "Ga", "As", "Ga", "As", "Ga", "As", "Ga", "As", "Ga", "As", "Ga", "As", "Ga", "As", "Ga", "As", "Ga", "As", "Ga", "As", "Ga", "As", "Ga", "As", "Ga", "As", "Ga", "As", "Ga", "As", "Ga", "As", "Ga", "As", "Ga", "As", "Ga", "As", "Ga", "As", "Ga", "As", "Ga", "As", "Ga", "As", "Ga", "As", "As", "As", "As", "As", "Ga", "Ga", "Ga", "Ga", "Ga", "Ga", "Ga", "Ga", "As", "As", "As", "As", "Ga", "As", "As", "As", "As", "Ga", "Ga", "Ga", "Cu", "Cu", "Cu", "Cu", "Cu", "Cu", "Cu", "Cu", "Ga", "Cu", "Cu", "Cu", "Cu", "Cu", "Cu", "Cu", "Cu", "Cu", "Cu", "Cu", "Cu", "Cu", "Cu", "Cu", "Cu", "Cu", "Cu", "Cu", "Cu", "Cu", "Cu", "Cu", "Cu", "Cu", "Cu", "Cu", "Cu", "Cu", "Cu", "Cu", "Cu", "Cu", "Cu", "Cu", "Cu", "Cu", "Cu", "Cu", "Cu", "Cu", "Cu", "Cu", "Cu", "Cu", "Cu", "Cu", "Cu", "Cu", "Cu", "Cu", "Cu", "Cu", "Cu", "Cu", "Cu", "Cu", "Cu", "Cu", "Cu", "Cu", "Cu", "Cu", "Cu", "Cu", "Cu"], "cartesian_positions_angstrom": [[-0.643, 3.326, -16.14], [-8.106, 9.412, -16.152], [-10.238, 7.885, -16.141], [-0.327, 0.709, -16.131], [-7.828, 6.756, -16.116], [-0.912, 5.947, -16.086], [-5.694, 8.288, -16.094], [-2.832, 1.772, -16.085], [-9.96, 5.262, -16.111], [-3.353, 7.079, -16.067], [-5.46, 5.588, -16.077], [-5.199, 2.958, -16.068], [1.537, 4.87, -16.104], [-7.58, 4.09, -16.076], [-3.046, 4.447, -16.061], [-1.297, 1.869, -14.173], [0.914, 3.399, -14.191], [-1.813, 7.17, -14.128], [-8.72, 7.986, -14.149], [-6.596, 9.567, -14.148], [-6.3, 6.915, -14.108], [3.091, 5.039, -14.132], [-8.422, 5.435, -14.101], [-1.526, 4.548, -14.089], [-3.651, 2.917, -14.067], [-10.829, 6.547, -14.07], [-6.084, 4.245, -14.046], [-4.175, 8.298, -14.033], [-3.942, 5.711, -14.037], [0.598, 6.017, -13.995], [-10.059, 8.353, -12.091], [-5.946, 8.344, -12.081], [-2.063, 2.867, -12.062], [-0.002, 4.384, -12.096], [-2.014, 8.403, -12.042], [-8.007, 9.877, -12.07], [-4.097, 4.374, -12.051], [-8.001, 4.3, -12.054], [-1.978, 1.443, -10.068], [-10.04, 7.061, -10.033], [-1.999, 7.075, -10.015], [-6.014, 7.074, -10.014], [-8.022, 11.321, -10.054], [0.034, 5.71, -10.015], [-8.022, 5.673, -10.007], [-4.01, 5.682, -9.97], [-1.985, 2.827, -8.025], [-10.026, 8.499, -8.022], [-2.006, 8.511, -8.01], [-6.026, 8.516, -8.012], [-8.032, 9.923, -8.031], [0.01, 4.257, -8.033], [-8.023, 4.246, -8.017], [-3.999, 4.233, -8.008], [-8.019, 5.671, -6.015], [-6.015, 7.088, -6.015], [-4.01, 5.671, -6.015], [-2.005, 7.088, -6.015], [0.0, 0.0, -6.015], [-10.024, 7.088, -6.015], [0.0, 5.671, -6.015], [-2.005, 1.418, -6.015], [-6.015, 8.506, -4.01], [-8.019, 4.253, -4.01], [-6.015, 2.835, -4.01], [-4.01, 4.253, -4.01], [2.005, 2.835, -4.01], [-8.019, 9.924, -4.01], [-2.005, 2.835, -4.01], [0.0, 4.253, -4.01], [-8.019, 5.671, -2.005], [-6.015, 7.088, -2.005], [-4.01, 5.671, -2.005], [-2.005, 7.088, -2.005], [-12.029, 5.671, -2.005], [-10.024, 7.088, -2.005], [0.0, 5.671, -2.005], [-2.005, 1.418, -2.005], [-6.015, 8.506, 0.0], [-8.019, 4.253, 0.0], [-6.015, 2.835, 0.0], [-4.01, 4.253, 0.0], [2.005, 2.835, 0.0], [-8.019, 9.924, 0.0], [-2.005, 2.835, 0.0], [0.0, 4.253, 0.0], [-8.019, 5.671, 2.005], [-6.015, 7.088, 2.005], [-4.01, 5.671, 2.005], [-2.005, 7.088, 2.005], [0.0, 0.0, 2.005], [-10.024, 7.088, 2.005], [0.0, 5.671, 2.005], [-2.005, 1.418, 2.005], [-6.015, 8.506, 4.01], [-8.019, 4.253, 4.01], [-6.015, 2.835, 4.01], [-4.01, 4.253, 4.01], [-10.024, 8.506, 4.01], [-8.019, 9.924, 4.01], [-2.005, 2.835, 4.01], [0.0, 4.253, 4.01], [-8.019, 5.671, 6.015], [-6.015, 7.088, 6.015], [-4.01, 5.671, 6.015], [-2.005, 7.088, 6.015], [0.0, 0.0, 6.015], [-10.024, 7.088, 6.015], [0.0, 5.671, 6.015], [-2.005, 1.418, 6.015], [-8.013, 4.236, 8.009], [-8.028, 9.917, 8.017], [-4.004, 4.259, 8.036], [-0.018, 4.254, 8.035], [-6.018, 8.513, 7.998], [-10.042, 8.517, 8.011], [-2.013, 2.83, 8.021], [-1.99, 8.499, 8.027], [-8.025, 5.681, 9.975], [-8.033, 11.347, 10.003], [-3.979, 5.703, 10.027], [-0.01, 5.651, 10.059], [-6.012, 7.07, 9.988], [-10.032, 7.072, 10.015], [-2.029, 1.392, 10.035], [-1.987, 7.114, 10.074], [-6.034, 8.475, 11.946], [-8.11, 4.367, 12.052], [-8.025, 9.968, 12.052], [-0.003, 4.208, 12.083], [-4.013, 4.365, 12.103], [-2.07, 8.516, 12.083], [-2.054, 2.683, 12.093], [-9.979, 8.339, 12.084], [-3.407, 5.981, 14.025], [-7.98, 5.685, 14.058], [-8.233, 8.32, 14.059], [-6.112, 9.968, 14.056], [1.171, 6.514, 14.08], [-5.522, 4.51, 14.117], [-3.634, 8.594, 14.103], [3.572, 5.422, 14.107], [-5.826, 7.107, 14.088], [-0.951, 5.016, 14.149], [-10.337, 6.919, 14.117], [-0.729, 2.292, 14.156], [1.392, 3.883, 14.162], [-1.311, 7.521, 14.2], [-3.114, 3.365, 14.214], [-4.57, 9.934, 16.076], [-6.693, 8.483, 16.077], [-6.438, 5.764, 16.093], [-4.278, 7.267, 16.094], [-9.082, 9.612, 16.106], [-8.784, 6.94, 16.081], [-1.327, 0.885, 16.117], [-1.912, 6.12, 16.138], [-10.943, 5.464, 16.104], [0.546, 5.079, 16.149], [-4.02, 4.629, 16.155], [0.8, 2.426, 16.135], [-6.172, 3.15, 16.152], [-1.596, 3.551, 16.167], [-3.765, 1.986, 16.161], [-7.551, 9.712, 18.104], [0.2, 1.007, 18.116], [-5.156, 8.543, 18.091], [-9.409, 5.547, 18.088], [-9.676, 8.182, 18.1], [-2.764, 7.395, 18.129], [-7.051, 4.395, 18.116], [-7.274, 7.056, 18.095], [-0.369, 6.268, 18.147], [-4.643, 3.235, 18.148], [-4.904, 5.896, 18.118], [2.071, 5.159, 18.13], [-2.217, 2.11, 18.139], [-2.508, 4.75, 18.164], [-0.074, 3.642, 18.146], [-6.013, 9.81, 20.083], [-10.297, 6.783, 20.097], [-3.631, 8.658, 20.11], [-7.892, 5.657, 20.1], [-8.156, 8.302, 20.1], [-1.24, 7.502, 20.146], [-5.511, 4.492, 20.118], [-5.757, 7.154, 20.108], [1.168, 6.376, 20.135], [-3.112, 3.344, 20.145], [-3.378, 6.0, 20.138], [-8.431, 10.941, 20.113], [-0.693, 2.226, 20.138], [-0.973, 4.86, 20.144], [1.459, 3.748, 20.119], [-8.5, 4.249, 22.092], [-8.772, 6.898, 22.088], [-6.115, 3.087, 22.123], [-6.358, 5.75, 22.105], [-6.62, 8.412, 22.087], [-3.714, 1.941, 22.142], [-3.996, 4.595, 22.135], [-4.228, 7.263, 22.116], [-1.319, 0.808, 22.129], [-1.587, 3.456, 22.145], [-1.85, 6.092, 22.15], [-10.904, 5.376, 22.087], [0.851, 2.343, 22.112], [0.545, 4.971, 22.135], [-9.044, 9.542, 22.111]]}, "structure_relaxed_in_r2scan": {"lattice_angstrom": [[4.01, 5.671, 0.0], [-12.029, 5.671, 0.0], [0.899, -2.376, 40.182]], "species": ["Cu", "Cu", "Cu", "Cu", "Cu", "Cu", "Cu", "Cu", "Cu", "Cu", "Cu", "Cu", "Cu", "Cu", "Cu", "Cu", "Cu", "Cu", "Cu", "Cu", "Cu", "Cu", "Cu", "Cu", "Cu", "Cu", "Cu", "Cu", "Cu", "Cu", "Ga", "Ga", "Ga", "As", "Ga", "As", "As", "As", "As", "As", "As", "As", "Ga", "Ga", "Ga", "Ga", "Ga", "Ga", "Ga", "Ga", "As", "As", "As", "As", "Ga", "As", "Ga", "As", "Ga", "As", "Ga", "As", "Ga", "As", "Ga", "As", "Ga", "As", "Ga", "As", "Ga", "As", "Ga", "As", "Ga", "As", "Ga", "As", "Ga", "As", "Ga", "As", "Ga", "As", "Ga", "As", "Ga", "As", "Ga", "As", "Ga", "As", "Ga", "As", "Ga", "As", "Ga", "As", "Ga", "As", "Ga", "As", "Ga", "As", "Ga", "As", "Ga", "As", "Ga", "As", "As", "As", "As", "As", "Ga", "Ga", "Ga", "Ga", "Ga", "Ga", "Ga", "Ga", "As", "As", "As", "As", "Ga", "As", "As", "As", "As", "Ga", "Ga", "Ga", "Cu", "Cu", "Cu", "Cu", "Cu", "Cu", "Cu", "Cu", "Ga", "Cu", "Cu", "Cu", "Cu", "Cu", "Cu", "Cu", "Cu", "Cu", "Cu", "Cu", "Cu", "Cu", "Cu", "Cu", "Cu", "Cu", "Cu", "Cu", "Cu", "Cu", "Cu", "Cu", "Cu", "Cu", "Cu", "Cu", "Cu", "Cu", "Cu", "Cu", "Cu", "Cu", "Cu", "Cu", "Cu", "Cu", "Cu", "Cu", "Cu", "Cu", "Cu", "Cu", "Cu", "Cu", "Cu", "Cu", "Cu", "Cu", "Cu", "Cu", "Cu", "Cu", "Cu", "Cu", "Cu", "Cu", "Cu", "Cu", "Cu", "Cu", "Cu", "Cu", "Cu", "Cu", "Cu"], "cartesian_positions_angstrom": [[-0.668, 3.324, -16.118], [-8.123, 9.417, -16.118], [-10.259, 7.87, -16.124], [-0.349, 0.698, -16.112], [-7.832, 6.753, -16.104], [-0.934, 5.924, -16.068], [-5.705, 8.279, -16.063], [-2.854, 1.76, -16.076], [-9.965, 5.26, -16.089], [-3.368, 7.076, -16.059], [-5.473, 5.575, -16.062], [-5.213, 2.944, -16.048], [1.525, 4.858, -16.074], [-7.599, 4.087, -16.044], [-3.07, 4.436, -16.033], [-1.318, 1.86, -14.175], [0.89, 3.388, -14.185], [-1.819, 7.159, -14.117], [-8.728, 7.978, -14.155], [-6.593, 9.579, -14.137], [-6.296, 6.906, -14.087], [3.081, 5.046, -14.103], [-8.42, 5.444, -14.077], [-1.552, 4.558, -14.067], [-3.676, 2.912, -14.055], [-10.828, 6.542, -14.042], [-6.08, 4.256, -14.05], [-4.171, 8.301, -14.019], [-3.941, 5.726, -14.013], [0.586, 6.019, -13.978], [-10.059, 8.331, -12.104], [-5.929, 8.345, -12.085], [-2.045, 2.848, -12.081], [0.014, 4.392, -12.098], [-2.005, 8.402, -12.052], [-8.002, 9.861, -12.063], [-4.075, 4.381, -12.041], [-7.988, 4.306, -12.04], [-1.967, 1.452, -10.052], [-10.036, 7.066, -10.016], [-1.988, 7.083, -10.003], [-6.004, 7.086, -9.999], [-8.014, 11.32, -10.058], [0.044, 5.72, -10.023], [-8.01, 5.687, -10.001], [-4.0, 5.691, -9.968], [-1.981, 2.835, -8.027], [-10.028, 8.504, -8.023], [-2.002, 8.514, -8.014], [-6.024, 8.521, -8.015], [-8.03, 9.929, -8.03], [0.014, 4.267, -8.034], [-8.019, 4.252, -8.015], [-3.996, 4.239, -8.004], [-8.019, 5.671, -6.015], [-6.015, 7.088, -6.015], [-4.01, 5.671, -6.015], [-2.005, 7.088, -6.015], [0.0, 0.0, -6.015], [-10.024, 7.088, -6.015], [0.0, 5.671, -6.015], [-2.005, 1.418, -6.015], [-6.015, 8.506, -4.01], [-8.019, 4.253, -4.01], [-6.015, 2.835, -4.01], [-4.01, 4.253, -4.01], [2.005, 2.835, -4.01], [-8.019, 9.924, -4.01], [-2.005, 2.835, -4.01], [0.0, 4.253, -4.01], [-8.019, 5.671, -2.005], [-6.015, 7.088, -2.005], [-4.01, 5.671, -2.005], [-2.005, 7.088, -2.005], [-12.029, 5.671, -2.005], [-10.024, 7.088, -2.005], [0.0, 5.671, -2.005], [-2.005, 1.418, -2.005], [-6.015, 8.506, 0.0], [-8.019, 4.253, 0.0], [-6.015, 2.835, 0.0], [-4.01, 4.253, 0.0], [2.005, 2.835, 0.0], [-8.019, 9.924, 0.0], [-2.005, 2.835, 0.0], [0.0, 4.253, 0.0], [-8.019, 5.671, 2.005], [-6.015, 7.088, 2.005], [-4.01, 5.671, 2.005], [-2.005, 7.088, 2.005], [0.0, 0.0, 2.005], [-10.024, 7.088, 2.005], [0.0, 5.671, 2.005], [-2.005, 1.418, 2.005], [-6.015, 8.506, 4.01], [-8.019, 4.253, 4.01], [-6.015, 2.835, 4.01], [-4.01, 4.253, 4.01], [-10.024, 8.506, 4.01], [-8.019, 9.924, 4.01], [-2.005, 2.835, 4.01], [0.0, 4.253, 4.01], [-8.019, 5.671, 6.015], [-6.015, 7.088, 6.015], [-4.01, 5.671, 6.015], [-2.005, 7.088, 6.015], [0.0, 0.0, 6.015], [-10.024, 7.088, 6.015], [0.0, 5.671, 6.015], [-2.005, 1.418, 6.015], [-8.025, 4.233, 8.01], [-8.034, 9.918, 8.014], [-4.013, 4.266, 8.038], [-0.026, 4.259, 8.036], [-6.029, 8.507, 8.007], [-10.051, 8.519, 8.017], [-2.024, 2.833, 8.025], [-1.997, 8.499, 8.035], [-8.062, 5.672, 9.985], [-8.048, 11.353, 9.998], [-4.0, 5.702, 10.042], [-0.03, 5.642, 10.075], [-6.044, 7.055, 9.977], [-10.052, 7.081, 10.005], [-2.05, 1.391, 10.017], [-2.004, 7.114, 10.065], [-6.101, 8.448, 11.956], [-8.151, 4.331, 12.049], [-8.071, 9.975, 12.042], [-0.036, 4.187, 12.086], [-4.03, 4.355, 12.109], [-2.084, 8.499, 12.103], [-2.077, 2.63, 12.117], [-10.006, 8.328, 12.102], [-3.403, 5.974, 14.019], [-7.974, 5.663, 14.043], [-8.215, 8.298, 14.043], [-6.101, 9.958, 14.062], [1.188, 6.514, 14.075], [-5.533, 4.504, 14.126], [-3.626, 8.577, 14.119], [3.58, 5.413, 14.104], [-5.823, 7.095, 14.11], [-0.944, 5.021, 14.152], [-10.331, 6.899, 14.112], [-0.709, 2.276, 14.147], [1.402, 3.888, 14.166], [-1.301, 7.504, 14.193], [-3.112, 3.364, 14.214], [-4.556, 9.937, 16.063], [-6.689, 8.502, 16.073], [-6.44, 5.746, 16.104], [-4.281, 7.269, 16.102], [-9.064, 9.612, 16.09], [-8.778, 6.947, 16.082], [-1.315, 0.892, 16.116], [-1.902, 6.127, 16.142], [-10.927, 5.464, 16.103], [0.563, 5.082, 16.14], [-3.999, 4.63, 16.137], [0.804, 2.432, 16.126], [-6.161, 3.147, 16.145], [-1.583, 3.549, 16.153], [-3.768, 1.99, 16.155], [-7.546, 9.712, 18.101], [0.211, 1.008, 18.111], [-5.149, 8.548, 18.085], [-9.396, 5.558, 18.079], [-9.673, 8.189, 18.095], [-2.755, 7.393, 18.122], [-7.052, 4.386, 18.111], [-7.253, 7.064, 18.086], [-0.363, 6.267, 18.136], [-4.635, 3.242, 18.134], [-4.897, 5.891, 18.109], [2.082, 5.167, 18.118], [-2.214, 2.114, 18.134], [-2.502, 4.751, 18.153], [-0.071, 3.644, 18.133], [-6.002, 9.824, 20.066], [-10.287, 6.787, 20.093], [-3.62, 8.653, 20.105], [-7.872, 5.663, 20.092], [-8.142, 8.299, 20.099], [-1.229, 7.512, 20.134], [-5.512, 4.503, 20.107], [-5.741, 7.166, 20.107], [1.173, 6.38, 20.126], [-3.105, 3.351, 20.134], [-3.37, 6.001, 20.131], [-8.419, 10.943, 20.102], [-0.679, 2.225, 20.135], [-0.967, 4.87, 20.129], [1.462, 3.758, 20.101], [-8.482, 4.259, 22.075], [-8.752, 6.903, 22.087], [-6.109, 3.101, 22.109], [-6.34, 5.773, 22.103], [-6.605, 8.434, 22.077], [-3.697, 1.949, 22.129], [-3.991, 4.601, 22.122], [-4.207, 7.27, 22.117], [-1.31, 0.814, 22.119], [-1.581, 3.467, 22.126], [-1.835, 6.11, 22.138], [-10.9, 5.388, 22.078], [0.868, 2.356, 22.1], [0.545, 4.978, 22.124], [-9.033, 9.547, 22.094]]}}, {"contact_face": "(100)", "contact_strains_percent": [0.3, -5.5], "area_angstrom2": 91.0, "formula": "As52Cu105Ga52", "electron_barrier_eV": 0.64, "hole_barrier_eV": 0.58, "interface_energy_J_per_m2": 1.22, "k_mesh": [6, 2, 1], "largest_force_eV_per_angstrom": 0.037, "relaxation_settled": true, "thickest_mixed_layer_angstrom": 0.0, "contact_atoms": 105, "contact_atoms_over_3.6_angstrom_from_the_semiconductors": 75, "structure_from_the_learned_potential": {"lattice_angstrom": [[0.0, 5.671, 0.0], [-16.039, 0.0, 0.0], [-7.215, 1.13, 39.318]], "species": ["Cu", "Cu", "Cu", "Cu", "Cu", "Cu", "Cu", "Cu", "Cu", "Cu", "Cu", "Cu", "Cu", "Cu", "Cu", "Cu", "Cu", "Cu", "Cu", "Cu", "Cu", "Cu", "Cu", "Cu", "Cu", "Cu", "Cu", "Cu", "Cu", "Cu", "Ga", "Ga", "As", "Ga", "As", "As", "Ga", "As", "As", "Ga", "As", "As", "As", "Ga", "Ga", "Ga", "Ga", "Ga", "Ga", "Ga", "As", "As", "As", "As", "Ga", "As", "Ga", "As", "Ga", "As", "Ga", "As", "Ga", "As", "Ga", "As", "Ga", "As", "Ga", "As", "Ga", "As", "Ga", "As", "Ga", "As", "Ga", "As", "Ga", "As", "Ga", "As", "Ga", "As", "Ga", "As", "Ga", "As", "Ga", "As", "Ga", "As", "Ga", "As", "Ga", "As", "Ga", "As", "Ga", "As", "Ga", "As", "Ga", "As", "Ga", "As", "Ga", "As", "Ga", "As", "As", "As", "As", "As", "Ga", "Ga", "Ga", "Ga", "Ga", "Ga", "Ga", "As", "As", "Ga", "As", "As", "As", "Ga", "As", "Ga", "As", "As", "Ga", "Ga", "Cu", "Cu", "Cu", "Cu", "Cu", "Cu", "Cu", "Cu", "Cu", "Cu", "Cu", "Cu", "Cu", "Cu", "Cu", "Cu", "Cu", "Cu", "Cu", "Cu", "Cu", "Cu", "Cu", "Cu", "Cu", "Cu", "Cu", "Cu", "Cu", "Cu", "Cu", "Cu", "Cu", "Cu", "Cu", "Cu", "Cu", "Cu", "Cu", "Cu", "Cu", "Cu", "Cu", "Cu", "Cu", "Cu", "Cu", "Cu", "Cu", "Cu", "Cu", "Cu", "Cu", "Cu", "Cu", "Cu", "Cu", "Cu", "Cu", "Cu", "Cu", "Cu", "Cu", "Cu", "Cu", "Cu", "Cu", "Cu", "Cu", "Cu", "Cu", "Cu", "Cu", "Cu", "Cu"], "cartesian_positions_angstrom": [[-0.409, 3.54, -15.995], [-7.783, 2.267, -16.021], [-5.622, 3.424, -16.02], [-14.281, 4.688, -15.98], [-15.345, 1.259, -15.953], [-6.724, 5.682, -15.984], [-13.178, 2.396, -15.935], [-4.581, 1.158, -15.965], [-1.456, 5.791, -15.944], [-8.888, 4.577, -15.954], [-11.023, 3.491, -15.929], [-3.519, 4.6, -15.952], [-2.532, 2.362, -15.946], [-12.113, 5.794, -15.915], [-9.932, 1.151, -15.89], [-14.895, 2.976, -14.19], [-7.158, 3.948, -14.225], [-6.236, 1.675, -14.199], [-9.288, 2.806, -14.181], [-0.966, 1.797, -14.164], [-12.767, 4.138, -14.168], [-15.829, 5.31, -14.119], [-5.104, 5.184, -14.134], [-1.921, 4.119, -14.05], [-11.484, 1.846, -14.037], [-13.694, 0.837, -14.038], [-4.111, 2.838, -14.047], [-8.351, 0.455, -13.977], [-10.589, 5.152, -13.979], [-3.023, 0.65, -13.864], [-2.143, 2.536, -12.129], [-5.993, 2.974, -12.148], [-0.016, 4.044, -12.127], [-13.817, 2.632, -12.09], [-3.882, 4.489, -12.126], [-8.18, 4.386, -12.11], [-10.132, 2.715, -11.959], [-11.968, 4.34, -11.94], [-6.005, 1.5, -10.122], [-16.029, 5.588, -10.134], [-14.039, 1.37, -10.027], [-1.992, 1.373, -10.01], [-10.02, 1.408, -9.941], [-7.998, 5.73, -10.03], [-4.026, 5.718, -9.976], [-12.028, 5.69, -9.915], [-6.018, 2.824, -8.031], [-14.061, 2.821, -8.023], [-1.987, 2.842, -8.02], [-10.003, 2.868, -7.985], [-16.038, 4.264, -8.049], [-7.992, 4.274, -8.04], [-4.018, 4.24, -8.027], [-12.039, 4.219, -7.984], [-12.029, 0.0, -6.015], [-14.034, 1.418, -6.015], [-8.019, 0.0, -6.015], [-10.024, 1.418, -6.015], [-4.01, 0.0, -6.015], [-6.015, 1.418, -6.015], [0.0, 0.0, -6.015], [-2.005, 1.418, -6.015], [-10.024, 2.835, -4.01], [-12.029, 4.253, -4.01], [-6.015, 2.835, -4.01], [-8.019, 4.253, -4.01], [-2.005, 2.835, -4.01], [-4.01, 4.253, -4.01], [-14.034, 2.835, -4.01], [0.0, 4.253, -4.01], [-8.019, 0.0, -2.005], [-10.024, 1.418, -2.005], [-4.01, 0.0, -2.005], [-6.015, 1.418, -2.005], [0.0, 0.0, -2.005], [-2.005, 1.418, -2.005], [-12.029, 0.0, -2.005], [-14.034, 1.418, -2.005], [-6.015, 2.835, 0.0], [-8.019, 4.253, 0.0], [-2.005, 2.835, 0.0], [-4.01, 4.253, 0.0], [-14.034, 2.835, 0.0], [0.0, 4.253, 0.0], [-10.024, 2.835, 0.0], [-12.029, 4.253, 0.0], [-4.01, 0.0, 2.005], [-6.015, 1.418, 2.005], [0.0, 0.0, 2.005], [-2.005, 1.418, 2.005], [-12.029, 0.0, 2.005], [-14.034, 1.418, 2.005], [-8.019, 0.0, 2.005], [-10.024, 1.418, 2.005], [-2.005, 2.835, 4.01], [-4.01, 4.253, 4.01], [-14.034, 2.835, 4.01], [0.0, 4.253, 4.01], [-10.024, 2.835, 4.01], [-12.029, 4.253, 4.01], [-6.015, 2.835, 4.01], [-8.019, 4.253, 4.01], [0.0, 0.0, 6.015], [-2.005, 1.418, 6.015], [-12.029, 0.0, 6.015], [-14.034, 1.418, 6.015], [-8.019, 0.0, 6.015], [-10.024, 1.418, 6.015], [-4.01, 0.0, 6.015], [-6.015, 1.418, 6.015], [-0.018, 4.218, 7.986], [-8.031, 4.238, 8.024], [-12.007, 4.271, 8.037], [-4.012, 4.259, 8.047], [-14.021, 2.868, 7.984], [-6.0, 2.84, 8.022], [-2.037, 2.817, 8.026], [-10.031, 2.823, 8.029], [-0.012, 5.683, 9.923], [-8.039, 5.718, 9.97], [-12.015, 5.731, 10.021], [-14.042, 1.401, 9.937], [-6.005, 1.37, 10.016], [-4.006, 5.579, 10.136], [-2.02, 1.366, 10.035], [-10.02, 1.496, 10.119], [-15.992, 4.329, 11.948], [-14.151, 2.713, 11.946], [-12.204, 4.386, 12.097], [-1.802, 2.619, 12.104], [-7.895, 4.479, 12.112], [-4.034, 4.038, 12.137], [-10.006, 2.983, 12.129], [-6.157, 2.526, 12.137], [-7.021, 0.627, 13.87], [-12.368, 0.46, 13.962], [-14.614, 5.151, 13.98], [-8.093, 2.824, 14.031], [-1.672, 0.833, 14.051], [-15.514, 1.848, 14.032], [-5.903, 4.103, 14.064], [-9.11, 5.165, 14.117], [-3.789, 5.301, 14.136], [-0.754, 4.13, 14.179], [-4.968, 1.779, 14.171], [-10.231, 1.668, 14.17], [-13.317, 2.803, 14.166], [-2.873, 2.968, 14.21], [-11.177, 3.937, 14.198], [-13.958, 1.145, 15.874], [-0.099, 5.787, 15.924], [-7.511, 4.593, 15.939], [-6.523, 2.354, 15.949], [-15.047, 3.482, 15.926], [-8.578, 1.152, 15.936], [-12.91, 4.572, 15.925], [-1.159, 2.389, 15.956], [-5.449, 5.783, 15.964], [-10.736, 5.676, 15.945], [-3.314, 1.252, 15.983], [-9.626, 3.418, 15.98], [-2.257, 4.679, 16.009], [-11.798, 2.257, 15.981], [-4.409, 3.53, 16.026], [-10.196, 1.722, 17.794], [-9.128, 5.143, 17.797], [-8.07, 2.888, 17.822], [-12.364, 0.596, 17.773], [-11.287, 3.996, 17.776], [-15.575, 1.769, 17.776], [-14.515, 5.166, 17.777], [-13.442, 2.875, 17.771], [-1.685, 0.671, 17.823], [-0.612, 4.054, 17.805], [-4.915, 1.812, 17.842], [-3.843, 5.225, 17.849], [-2.766, 2.939, 17.833], [-7.019, 0.646, 17.827], [-5.971, 4.072, 17.855], [-10.757, 5.712, 19.615], [-9.691, 3.458, 19.628], [-8.627, 1.205, 19.657], [-12.896, 4.573, 19.62], [-11.821, 2.303, 19.609], [-0.07, 5.733, 19.657], [-15.037, 3.453, 19.641], [-13.965, 1.175, 19.633], [-2.214, 4.624, 19.675], [-1.141, 2.347, 19.664], [-5.432, 5.775, 19.702], [-4.356, 3.506, 19.693], [-3.288, 1.234, 19.683], [-7.567, 4.624, 19.68], [-6.499, 2.368, 19.696], [-11.285, 4.006, 21.464], [-10.232, 1.766, 21.484], [-9.188, 5.192, 21.485], [-13.405, 2.852, 21.466], [-12.338, 0.597, 21.47], [-0.603, 4.023, 21.518], [-15.564, 1.738, 21.499], [-14.489, 5.134, 21.486], [-2.736, 2.919, 21.551], [-1.676, 0.646, 21.527], [-5.972, 4.078, 21.533], [-4.888, 1.816, 21.532], [-3.813, 5.203, 21.536], [-8.128, 2.94, 21.514], [-7.055, 0.686, 21.517]]}, "structure_relaxed_in_r2scan": {"lattice_angstrom": [[0.0, 5.671, 0.0], [-16.039, 0.0, 0.0], [-7.257, 1.102, 39.373]], "species": ["Cu", "Cu", "Cu", "Cu", "Cu", "Cu", "Cu", "Cu", "Cu", "Cu", "Cu", "Cu", "Cu", "Cu", "Cu", "Cu", "Cu", "Cu", "Cu", "Cu", "Cu", "Cu", "Cu", "Cu", "Cu", "Cu", "Cu", "Cu", "Cu", "Cu", "Ga", "Ga", "As", "Ga", "As", "As", "Ga", "As", "As", "Ga", "As", "As", "As", "Ga", "Ga", "Ga", "Ga", "Ga", "Ga", "Ga", "As", "As", "As", "As", "Ga", "As", "Ga", "As", "Ga", "As", "Ga", "As", "Ga", "As", "Ga", "As", "Ga", "As", "Ga", "As", "Ga", "As", "Ga", "As", "Ga", "As", "Ga", "As", "Ga", "As", "Ga", "As", "Ga", "As", "Ga", "As", "Ga", "As", "Ga", "As", "Ga", "As", "Ga", "As", "Ga", "As", "Ga", "As", "Ga", "As", "Ga", "As", "Ga", "As", "Ga", "As", "Ga", "As", "Ga", "As", "As", "As", "As", "As", "Ga", "Ga", "Ga", "Ga", "Ga", "Ga", "Ga", "As", "As", "Ga", "As", "As", "As", "Ga", "As", "Ga", "As", "As", "Ga", "Ga", "Cu", "Cu", "Cu", "Cu", "Cu", "Cu", "Cu", "Cu", "Cu", "Cu", "Cu", "Cu", "Cu", "Cu", "Cu", "Cu", "Cu", "Cu", "Cu", "Cu", "Cu", "Cu", "Cu", "Cu", "Cu", "Cu", "Cu", "Cu", "Cu", "Cu", "Cu", "Cu", "Cu", "Cu", "Cu", "Cu", "Cu", "Cu", "Cu", "Cu", "Cu", "Cu", "Cu", "Cu", "Cu", "Cu", "Cu", "Cu", "Cu", "Cu", "Cu", "Cu", "Cu", "Cu", "Cu", "Cu", "Cu", "Cu", "Cu", "Cu", "Cu", "Cu", "Cu", "Cu", "Cu", "Cu", "Cu", "Cu", "Cu", "Cu", "Cu", "Cu", "Cu", "Cu", "Cu"], "cartesian_positions_angstrom": [[-0.387, 3.547, -15.99], [-7.771, 2.272, -16.03], [-5.609, 3.438, -16.02], [-14.259, 4.7, -15.991], [-15.336, 1.275, -15.962], [-6.707, 5.682, -15.993], [-13.15, 2.412, -15.95], [-4.566, 1.165, -15.98], [-1.434, 5.799, -15.952], [-8.869, 4.576, -15.95], [-11.007, 3.512, -15.932], [-3.499, 4.614, -15.95], [-2.515, 2.371, -15.942], [-12.094, 5.808, -15.929], [-9.919, 1.149, -15.906], [-14.876, 2.979, -14.201], [-7.148, 3.956, -14.212], [-6.231, 1.67, -14.203], [-9.279, 2.786, -14.188], [-0.942, 1.798, -14.138], [-12.754, 4.162, -14.164], [-15.81, 5.317, -14.106], [-5.086, 5.198, -14.121], [-1.912, 4.128, -14.055], [-11.478, 1.85, -14.035], [-13.687, 0.841, -14.051], [-4.11, 2.839, -14.055], [-8.337, 0.454, -13.972], [-10.572, 5.156, -13.96], [-3.007, 0.665, -13.871], [-2.192, 2.53, -12.129], [-5.998, 2.967, -12.145], [-0.038, 4.021, -12.123], [-13.811, 2.581, -12.107], [-3.897, 4.489, -12.102], [-8.198, 4.388, -12.094], [-10.128, 2.697, -11.963], [-11.978, 4.303, -11.92], [-6.021, 1.503, -10.107], [-16.063, 5.583, -10.146], [-14.063, 1.365, -10.014], [-2.013, 1.384, -9.996], [-10.032, 1.397, -9.93], [-8.006, 5.722, -10.024], [-4.043, 5.719, -9.97], [-12.046, 5.686, -9.924], [-6.027, 2.829, -8.031], [-14.069, 2.824, -8.028], [-1.995, 2.847, -8.021], [-10.013, 2.867, -7.992], [-16.046, 4.268, -8.044], [-8.004, 4.273, -8.03], [-4.027, 4.242, -8.017], [-12.047, 4.221, -7.984], [-12.029, 0.0, -6.015], [-14.034, 1.418, -6.015], [-8.019, 0.0, -6.015], [-10.024, 1.418, -6.015], [-4.01, 0.0, -6.015], [-6.015, 1.418, -6.015], [0.0, 0.0, -6.015], [-2.005, 1.418, -6.015], [-10.024, 2.835, -4.01], [-12.029, 4.253, -4.01], [-6.015, 2.835, -4.01], [-8.019, 4.253, -4.01], [-2.005, 2.835, -4.01], [-4.01, 4.253, -4.01], [-14.034, 2.835, -4.01], [0.0, 4.253, -4.01], [-8.019, 0.0, -2.005], [-10.024, 1.418, -2.005], [-4.01, 0.0, -2.005], [-6.015, 1.418, -2.005], [0.0, 0.0, -2.005], [-2.005, 1.418, -2.005], [-12.029, 0.0, -2.005], [-14.034, 1.418, -2.005], [-6.015, 2.835, 0.0], [-8.019, 4.253, 0.0], [-2.005, 2.835, 0.0], [-4.01, 4.253, 0.0], [-14.034, 2.835, 0.0], [0.0, 4.253, 0.0], [-10.024, 2.835, 0.0], [-12.029, 4.253, 0.0], [-4.01, 0.0, 2.005], [-6.015, 1.418, 2.005], [0.0, 0.0, 2.005], [-2.005, 1.418, 2.005], [-12.029, 0.0, 2.005], [-14.034, 1.418, 2.005], [-8.019, 0.0, 2.005], [-10.024, 1.418, 2.005], [-2.005, 2.835, 4.01], [-4.01, 4.253, 4.01], [-14.034, 2.835, 4.01], [0.0, 4.253, 4.01], [-10.024, 2.835, 4.01], [-12.029, 4.253, 4.01], [-6.015, 2.835, 4.01], [-8.019, 4.253, 4.01], [0.0, 0.0, 6.015], [-2.005, 1.418, 6.015], [-12.029, 0.0, 6.015], [-14.034, 1.418, 6.015], [-8.019, 0.0, 6.015], [-10.024, 1.418, 6.015], [-4.01, 0.0, 6.015], [-6.015, 1.418, 6.015], [-0.006, 4.223, 7.982], [-8.018, 4.241, 8.012], [-11.997, 4.273, 8.023], [-3.998, 4.27, 8.042], [-14.01, 2.873, 7.986], [-5.986, 2.85, 8.019], [-2.025, 2.824, 8.027], [-10.02, 2.833, 8.024], [0.012, 5.694, 9.916], [-8.02, 5.725, 9.955], [-11.977, 5.736, 10.004], [-14.013, 1.397, 9.914], [-5.987, 1.382, 9.99], [-3.992, 5.591, 10.138], [-1.998, 1.38, 10.022], [-9.993, 1.512, 10.098], [-15.935, 4.329, 11.919], [-14.094, 2.708, 11.936], [-12.167, 4.395, 12.054], [-1.743, 2.61, 12.114], [-7.851, 4.498, 12.086], [-4.002, 4.038, 12.107], [-9.974, 2.997, 12.123], [-6.145, 2.538, 12.116], [-7.013, 0.63, 13.848], [-12.372, 0.452, 13.95], [-14.61, 5.146, 13.966], [-8.104, 2.821, 14.012], [-1.681, 0.836, 14.032], [-15.521, 1.846, 13.996], [-5.906, 4.105, 14.061], [-9.112, 5.179, 14.066], [-3.792, 5.31, 14.115], [-0.758, 4.144, 14.141], [-4.966, 1.781, 14.157], [-10.242, 1.669, 14.154], [-13.323, 2.778, 14.177], [-2.876, 2.968, 14.195], [-11.189, 3.942, 14.186], [-13.965, 1.128, 15.872], [-0.105, 5.787, 15.911], [-7.52, 4.594, 15.921], [-6.532, 2.354, 15.939], [-15.052, 3.483, 15.919], [-8.586, 1.148, 15.922], [-12.912, 4.553, 15.919], [-1.153, 2.391, 15.937], [-5.455, 5.774, 15.955], [-10.735, 5.673, 15.93], [-3.326, 1.258, 15.973], [-9.628, 3.424, 15.965], [-2.252, 4.687, 15.995], [-11.803, 2.254, 15.987], [-4.408, 3.527, 16.014], [-10.201, 1.72, 17.804], [-9.138, 5.138, 17.802], [-8.086, 2.885, 17.82], [-12.359, 0.59, 17.786], [-11.292, 3.994, 17.78], [-15.584, 1.759, 17.772], [-14.516, 5.162, 17.779], [-13.444, 2.864, 17.787], [-1.703, 0.675, 17.829], [-0.621, 4.052, 17.812], [-4.921, 1.81, 17.848], [-3.844, 5.221, 17.857], [-2.764, 2.939, 17.827], [-7.028, 0.644, 17.83], [-5.972, 4.065, 17.847], [-10.76, 5.707, 19.641], [-9.703, 3.458, 19.653], [-8.634, 1.195, 19.68], [-12.904, 4.563, 19.633], [-11.829, 2.295, 19.635], [-0.082, 5.727, 19.665], [-15.046, 3.444, 19.65], [-13.973, 1.165, 19.647], [-2.223, 4.621, 19.693], [-1.147, 2.339, 19.684], [-5.444, 5.771, 19.708], [-4.364, 3.495, 19.705], [-3.301, 1.236, 19.707], [-7.572, 4.615, 19.69], [-6.518, 2.366, 19.708], [-11.305, 4.003, 21.504], [-10.247, 1.758, 21.513], [-9.195, 5.18, 21.527], [-13.424, 2.844, 21.497], [-12.359, 0.582, 21.503], [-0.614, 4.014, 21.543], [-15.572, 1.722, 21.529], [-14.506, 5.116, 21.51], [-2.749, 2.912, 21.581], [-1.688, 0.637, 21.558], [-5.984, 4.066, 21.56], [-4.915, 1.806, 21.559], [-3.832, 5.194, 21.554], [-8.143, 2.933, 21.548], [-7.064, 0.67, 21.544]]}}], "notes_on_the_results": {"notes": ["in cell 2 the two interfaces together are rich in the semiconductor's anions, as the search could choose among a face's endings and add atoms; a real contact with fewer to draw on could have another barrier", "the search could add or remove atoms at the chemical potentials given, as if from a reservoir, and the interface energy includes what that gained; had the two crystals been their only source, with pure elements left over, the same cells would give 1.15 J/m², or less if those elements reacted in turn", "the calculated gap is 0.2 to 0.4 eV narrower than the measured one"]}, "run_times": ["structure search with the learned potential PET-MAD, 8 runs (152 to 219 atoms): 631 to 1,324 s each on 16 vCPUs (AMD EPYC, Intel Xeon).", "r²SCAN relaxation in our DFT code, 3 runs (209 to 216 atoms): 298 to 436 s each on 60 vCPUs (AMD EPYC).", "r²SCAN single point in our DFT code (216 atoms): 1,647 s on 60 vCPUs (Intel Xeon).", "r²SCAN relaxation in our DFT code (153 atoms): 242 s on 16 vCPUs (Intel Xeon).", "r²SCAN single point in our DFT code (153 atoms): 441 s on 16 vCPUs (AMD EPYC).", "r²SCAN single point in our DFT code, 2 runs (209 atoms): 211 to 320 s each on 60 vCPUs (AMD EPYC)."]}